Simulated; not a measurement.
{"formula": "KZrF5", "space_group": "P-1", "property": "relaxed structure and formation energy", "method": {"name": "r²SCAN", "program": "dft", "known_error": "On oxides and halides in our tests, it missed measured formation enthalpies by 0.07 eV per atom and volumes by 1% on average. Its competing phases and elements may have used any of our builds. Put on one zero, their energies agreed within 0.13 meV per atom in nine of ten, but about one magnetic run in fifty ended in another state."}, "notes": ["A learned potential took the relaxation's first steps, and DFT finished it. No distortion of lower symmetry was looked for, except any that an order of spins or orbitals brings, so the crystal may be unstable against one.", "The hull is built from a list of measured and predicted phases of these elements, in the same method. Most of those were relaxed by a learned potential and then loosely by DFT, which in a few left the potential's cell as it was.", "In our tests the cohesive energies of 22 transition metals missed by 0.4 eV per atom on average, and a compound carries its elements' errors in proportion.", "A label such as K1 counts that element's sites, in the structure's order.", "The formation energy is relative to bcc K, ω-Zr (lower in r²SCAN than its usual form) and F₂ molecules.", "Our list of phases has no other structure of this formula, so none was compared.", "The gap of a halide in r²SCAN is typically 25 to 35% too narrow, by our tests."], "values": {"formation_energy_eV_per_atom": -3.844, "energy_above_hull_meV_per_atom": 0, "cohesive_energy_eV_per_atom": 5.41, "band_gap_eV": 6.54, "gap_is_direct": true, "least_direct_gap_eV": 6.54, "density_g_per_cm3": 3.91, "volume_Å3_per_atom": 13.66, "magnetic_order": "none", "dimensions_of_bonding": 3, "is_polar": false, "nearest_neighbours_Å": {"Zr–F": 1.97, "K–F": 2.57}, "neighbours": {"K1": "10 F at 2.58 to 3.13 Å [1 more F at 3.42 Å]", "K2": "9 F at 2.57 to 3.16 Å [2 more F at 3.31 to 3.36 Å]", "K3": "14 F at 2.70 to 3.48 Å [1 more F at 3.77 Å]", "Zr1, Zr2 and Zr3": "8 F at 1.97 to 2.26 Å", "F1, F2, F3, F4 and F10": "2 Zr at 2.14 to 2.26 Å (115 to 116° apart) and 2 K at 2.70 to 2.94 Å", "F5": "1 Zr at 2.00 Å and 3 K (1 at 2.58, 1 at 2.90 and 1 at 3.12 Å)", "F6 and F12": "1 Zr at 2.00 Å and 3 K at 2.67 to 3.08 Å", "F7 and F14": "2 Zr at 2.08 to 2.18 Å (152° apart) and 1 K at 3.16 to 3.17 Å", "F8": "2 Zr at 2.08 and 2.15 Å (147° apart)", "F9": "1 Zr at 1.97 Å and 3 K (1 at 2.57, 1 at 3.04 and 1 at 3.48 Å)", "F11": "1 Zr at 1.99 Å and 3 K (1 at 2.60, 1 at 2.88 and 1 at 3.35 Å)", "F13": "1 Zr at 1.99 Å and 4 K (2 at 2.68 to 2.73 and 2 at 3.31 to 3.40 Å)", "F15": "2 Zr at 2.17 and 2.21 Å (113° apart) and 1 K at 3.13 Å"}, "shortest_distances_of_other_pairs_Å": {"Zr–Zr": 3.65, "K–K": 3.69, "K–Zr": 3.9}, "lowest_mixture_of_other_formulas": [{"formula": "K2ZrF6", "space_group": "C2/c", "share_of_atoms": 0.643, "formation_energy_eV_per_atom": -3.696, "structure_is_from": "the Materials Project"}, {"formula": "ZrF4", "space_group": "P2_1/c", "share_of_atoms": 0.357, "formation_energy_eV_per_atom": -4.045, "structure_is_from": "the Materials Project"}], "energy_above_that_mixture_meV_per_atom": -23}, "measured": ["Measured at 293 K: a = 7.370 Å, b = 8.461 Å, c = 10.711 Å, α = 75.04°, β = 71.57° and γ = 66.13° (European Journal of Solid State and Inorganic Chemistry 34, 283, 1997; COD 4030867). The relaxed volume is 0.1% larger. In the measured cell, the relaxed fractional coordinates put every atom within 0.10 Å of its measured place.", "Measured: volume 13.64 Å³/atom (293 K, diffraction)."], "structure": {"cell": {"a": 7.367, "b": 8.462, "c": 10.668, "alpha": 75.66, "beta": 72.06, "gamma": 66.34}, "sites": [["K", "2i", 0.2145, 0.0057, 0.2711], ["K", "2i", 0.2459, 0.6521, 0.5709], ["K", "2i", 0.2763, 0.314, 0.928], ["Zr", "2i", 0.2177, 0.5273, 0.244], ["Zr", "2i", 0.2418, 0.8342, 0.9313], ["Zr", "2i", 0.2658, 0.1595, 0.5811], ["F", "2i", 0.0779, 0.7367, 0.3609], ["F", "2i", 0.0925, 0.0562, 0.0391], ["F", "2i", 0.1113, 0.3865, 0.699], ["F", "2i", 0.1278, 0.6296, 0.0538], ["F", "2i", 0.1541, 0.3349, 0.2109], ["F", "2i", 0.1653, 0.0033, 0.5301], ["F", "2i", 0.1672, 0.3705, 0.4379], ["F", "2i", 0.1862, 0.057, 0.7795], ["F", "2i", 0.1895, 0.7494, 0.7944], ["F", "2i", 0.3218, 0.74, 0.1241], ["F", "2i", 0.4369, 0.5037, 0.3267], ["F", "2i", 0.4673, 0.923, 0.9036], ["F", "2i", 0.4803, 0.2245, 0.61], ["F", "2i", 0.4905, 0.3885, 0.1113], ["F", "2i", 0.4872, 0.0959, 0.396]], "relaxed_in": "r²SCAN", "before_relaxation": {"source": "a measured one from the Crystallography Open Database", "space_group": "P-1", "cell": {"a": 7.37, "b": 8.461, "c": 10.711, "alpha": 75.04, "beta": 71.57, "gamma": 66.13}, "sites": [["K", "2i", 0.2153, 0.0064, 0.2669], ["K", "2i", 0.2445, 0.6572, 0.5717], ["K", "2i", 0.2769, 0.323, 0.9202], ["Zr", "2i", 0.2194, 0.5272, 0.2453], ["Zr", "2i", 0.2405, 0.8333, 0.931], ["Zr", "2i", 0.2655, 0.1595, 0.5809], ["F", "2i", 0.0784, 0.7355, 0.361], ["F", "2i", 0.0921, 0.0573, 0.0355], ["F", "2i", 0.1092, 0.3846, 0.6979], ["F", "2i", 0.1284, 0.6282, 0.0569], ["F", "2i", 0.1553, 0.3347, 0.2179], ["F", "2i", 0.164, 0.012, 0.524], ["F", "2i", 0.1735, 0.3735, 0.4391], ["F", "2i", 0.1847, 0.0522, 0.777], ["F", "2i", 0.1856, 0.7454, 0.7988], ["F", "2i", 0.3184, 0.7411, 0.1225], ["F", "2i", 0.4403, 0.5083, 0.3223], ["F", "2i", 0.4638, 0.9231, 0.9015], ["F", "2i", 0.4782, 0.2215, 0.612], ["F", "2i", 0.4909, 0.3882, 0.1134], ["F", "2i", 0.492, 0.0983, 0.3975]]}}, "notes_on_the_results": {"notes": ["Through its 8 F, each Zr shares edges with 2 Zr, and corners with 2 Zr. That count leaves out K.", "The relaxed crystal is itself among the listed phases, one from the Materials Project, and the Materials Project or the COD lists a sample in its space group.", "No moments survive from a start with parallel spins.", "The band gap is direct, at the zone-boundary point k = (0, 0.5, 0). Here k is in the reciprocal axes of the conventional cell."]}, "run_times": {"relaxation_and_ground_state": ["The learned potential PET-MAD, first guess at the structure, which DFT may not use (42 atoms): 18 s on 4 vCPUs (AMD EPYC).", "r²SCAN single point (42 atoms, 18 k-points, spin-polarised): 27 s on 4 vCPUs (AMD EPYC 9R45).", "r²SCAN single point (42 atoms, 80 k-points): 21 s on 16 vCPUs (AMD EPYC).", "r²SCAN relaxation (42 atoms, 18 k-points, 5 steps): 65 s on 4 vCPUs (Intel Xeon 6975P-C).", "r²SCAN single point with band energies, 2 runs (42 atoms, 18 k-points): 17 s (bands at 22 k-points) and 27 s (bands at 52 k-points) on 16 vCPUs (AMD EPYC).", "Together these used 25 vCPU-minutes."]}}